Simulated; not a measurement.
{"formula": "Mg2Ag7ZnSb2", "space_group": "Cmmm", "property": "Bader charges", "method": {"name": "r²SCAN, with Bader's analysis of the density", "program": "our DFT code", "known_error": "In our tests on over 100 crystals, our DFT code's and VASP's mean charges of an element differed by 0.01 e in the median, and by about 0.3 e at most, in perchlorates, where our DFT code's match a calculation with all the electrons."}, "notes": ["Sites are numbered by element in the order of the structure's list, and are given only where an element's atoms differ by 0.05 e or more.", "A Bader charge is not an oxidation state: in a salt it's usually smaller, and in an alloy it also counts how the atoms share the space.", "Our own script averages the atoms' charges, and gives any maximum of the density on a bond between two like atoms of a non-metal or metalloid to those atoms.", "Electrons between the atoms, as in an electride, count as an atom's unless the density has a maximum there.", "The values leave out spin–orbit coupling."], "structure": {"cell": {"a": 5.872, "b": 6.016, "c": 13.094}, "sites": [["Mg", "4k", 0, 0, 0.3103], ["Ag", "2a", 0, 0, 0], ["Ag", "4h", 0.2421, 0, 0.5], ["Ag", "8m", 0.25, 0.25, 0.1468], ["Zn", "2b", 0.5, 0, 0], ["Sb", "4l", 0, 0.5, 0.3116]], "relaxed_in": "r²SCAN", "starting_structure": "a calculated one from the Alexandria database"}, "values": {"mean_charges_e": {"Mg": 1.59, "Ag": -0.24, "Zn": 0.36, "Sb": -0.92}, "charges_of_unlike_sites_e": {"Ag1": -0.1, "Ag2": -0.32, "Ag3": -0.24}, "mean_basin_volumes_Å3": {"Mg": 6.4, "Ag": 20.3, "Zn": 14.1, "Sb": 31.2}}, "ground_state": {"method": "r²SCAN", "program": "our DFT code", "energy_above_hull_meV_per_atom": 103, "magnetic_order": "none"}, "run_times": {"this_property": ["Our DFT code, r²SCAN single point with Bader charges (12 atoms, 432 k-points): 9 s on 16 vCPUs (AMD EPYC)."]}}